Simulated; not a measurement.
{"what": "The passage of one Ti atom through monolayer 1H-TaS₂ with two S vacancies, one in each face and as close as they can be.", "series": ["Metals through monolayer 1H-TaS₂ with two S vacancies, one in each face and as close as they can be (the metal changes)", "Ti through openings in monolayer 1H-TaS₂ (the opening changes)", "Ti through sheets with two chalcogen vacancies, one in each face and as close as they can be (the sheet changes)"], "method": "Plane-wave PAW DFT in our DFT code, with a smooth cutoff about 360 eV, Gaussian smearing of 0.1 eV, a dipole correction and a search for lower electronic states at each minimum and top. Structures, and every value that names no other method, are from rev-vdW-DF2 on a shifted 2×2 k-mesh, at its own lattice constant. The values of r²SCAN+rVV10, RPBE are single points at those structures, and not their own minima or saddles. RPBE has no dispersion. In our tests r²SCAN+rVV10 made cells of this sheet magnetic with no guest, which is probably false and makes that method's values noisy. Each value under energies includes the change that rev-vdW-DF2 gave on a shifted 4×4 k-mesh. The periodic cell is neutral, with one guest, and the sheet free-standing, with no substrate, metal film or field. Energies are static, with no zero-point or thermal terms, and with collinear spin and no spin–orbit coupling.", "search": "The learned potential PET-MAD-S 1.6 proposed the structures: it dropped the atom on up to ten spots of each face (or of one, where they're alike) and put it at 16 random places in the sheet, all within 2.5 Å of the defect's middle, and relaxed 10 ways through, of which 3 had their minima relaxed in DFT. The minima and tops given here were then relaxed in rev-vdW-DF2, with every atom free and the cell fixed, the tops by a climbing elastic band. The atom was also dropped into the widest channel in rev-vdW-DF2 itself. The path is the lowest over all those hops, which may be joined through copies by symmetry. Hops that looked far lower than the highest weren't climbed. No path was tried on which the atom stays behind in place of one of the sheet's, so a lower route may exist.", "lab_check": "The barriers are unchecked, as we found no measured one for a metal's passage through a known opening. Against related measurements, mostly on supported sheets or bulk crystals, r²SCAN+rVV10 missed two of our marks. Taking a top under the free atom's energy plus 0.3 eV as passable, it gave 4 of 5 reported outcomes (3 of them inferred with DFT's help), but not the only one that was blocked, Au at bilayer silica. For K on graphene it gave a binding 46% (0.46 eV) stronger, and a height just over 7% lower, than those on graphite, against marks of 25% and 7%. It met our marks on 6 bond lengths in graphene's holes (1.2% off on average; 4 are EXAFS fits of N-doped carbon powders) and on adatoms' sites and magnetism (5 of 6 right, but not Co's site).", "known_errors": "The search can miss a lower path or minimum. A second one, with other random starts and twice the effort, moved 5 of 58 random cases' barriers by over 0.1 eV: one down by 0.4 eV (53%), and four up by 8 to 14%. Another learned potential led DFT to a barrier over 0.1 eV lower in 2 of 27 (by 4 to 5%), and to such a deeper minimum in 1 of 28 (by 7% of its binding). Cells about twice as large moved 10 barriers by 0.05 eV on average (1.5% of their mean, but 45% of the smallest), and their binding energies by up to 7%, though the cases that depend most on the k-mesh weren't among them. In 4 cases VASP, on the same structures, differed by up to 0.02 eV in the barrier (at most 8%) and up to 0.13 eV in the binding energy (29% of that one).", "definitions": "A minimum counts if the guest has pulled none of the sheet's atoms from its place and lies within 3.3 Å of the defect's axis, or else only where no other was found. A landing is the lowest such one that an atom dropped from that side relaxed into, which can lie within the sheet, or at which the proposed paths stopped at over 2.1 Å from the middle on that side, if the way from there has the same top. A barrier is the path's top over that landing, so it leaves out the energy to get away again afterwards. The binding energy is the free atom's and the empty sheet's, less that of the deepest minimum that counts, which needn't lie on the path. A height is over the sheet's middle plane, as that lies about the atom. The solid metal is hcp Ti.", "empty_sheet": {"cell": "Ta16S30", "unstrained_lattice_constant_A": 3.325, "faces_are_alike": true, "widest_straight_channel_radius_to_the_nuclei_A": 1.89, "cell_moment_muB": {"rev-vdW-DF2": 0.0, "r²SCAN+rVV10": 0.42, "RPBE": 0.0}, "work_function_of_the_upper_face_eV": 5.96, "about": "This is the lowest form that was found from starts near the plain cut. One whose atoms have hopped to other sites could be lower.", "largest_move_as_the_opening_relaxed_A": 0.08}, "free_atom_moment_muB": {"rev-vdW-DF2": 3.47, "r²SCAN+rVV10": 4.0, "RPBE": 3.67}, "energies": {"barrier_from_above_eV": {"rev-vdW-DF2": 2.83, "r²SCAN+rVV10": 3.03, "RPBE": 3.09}, "binding_energy_eV": {"rev-vdW-DF2": 6.12, "r²SCAN+rVV10": 5.64, "RPBE": 5.4}, "top_over_the_free_atom_eV": {"rev-vdW-DF2": -3.29, "r²SCAN+rVV10": -2.6, "RPBE": -2.31}, "deepest_minimum_over_the_solid_metal_eV": {"rev-vdW-DF2": -0.73}, "top_over_the_solid_metal_eV": {"rev-vdW-DF2": 2.09}, "deepest_minimum_over_an_adatom_on_the_perfect_sheet_eV": {"rev-vdW-DF2": 0.47, "r²SCAN+rVV10": 0.15, "RPBE": 0.39}, "top_over_an_adatom_on_the_perfect_sheet_eV": {"rev-vdW-DF2": 3.29, "r²SCAN+rVV10": 3.18, "RPBE": 3.48}}, "agreement": {"barrier_from_above": "The 3 functionals span 0.26 eV (9% of rev-vdW-DF2's value), and agree on the sign.", "binding_energy": "The 3 functionals span 0.72 eV (12% of rev-vdW-DF2's value), and agree on the sign.", "top_over_the_free_atom": "The 3 functionals span 0.98 eV (30% of rev-vdW-DF2's value), and agree on the sign."}, "rates": {"about": "log₁₀ of the passages a second of an atom at the upper landing, by Arrhenius's law with an assumed, and not calculated, attempt frequency of 10¹³ per second. It leaves out getting away on the far side, and the atom's leaving by easier ways.", "at_100_C": {"rev-vdW-DF2": -25.2, "r²SCAN+rVV10": -27.9, "RPBE": -28.7, "spread_in_decades": 3.5}, "at_400_C": {"rev-vdW-DF2": -8.2, "r²SCAN+rVV10": -9.7, "RPBE": -10.1, "spread_in_decades": 1.9}}, "landing_from_above": {"height_A": 2.08, "nearest_neighbours_A": {"S": [2.3, 2.31], "Ta": [2.69, 2.71, 3.19]}, "guest_hirshfeld_moment_muB": 0.02, "guest_bader_charge_e": 1.04, "largest_move_of_a_sheet_atom_A": 0.18, "cell_moment_muB": {"rev-vdW-DF2": 0.67, "r²SCAN+rVV10": 2.1, "RPBE": 1.19}, "work_function_of_the_upper_face_eV": 5.36}, "top_of_the_path": {"height_A": 0.51, "nearest_neighbours_A": {"Ta": [2.45, 2.51, 2.83, 3.1], "S": [2.52, 2.52, 2.76]}, "guest_hirshfeld_moment_muB": 0.0, "guest_bader_charge_e": 0.87, "largest_move_of_a_sheet_atom_A": 0.8, "cell_moment_muB": {"rev-vdW-DF2": 0.0, "r²SCAN+rVV10": 1.46, "RPBE": 0.68}, "work_function_of_the_upper_face_eV": 5.79, "energy_of_bending_the_sheet_alone_eV": 2.14}, "path": {"about": "From above to below, in rev-vdW-DF2, without the finer mesh. Energies count from the landing from above, and the images' include the smearing's entropy.", "steps": [{"minimum_eV": 0.0, "height_A": 2.08, "nearest_neighbours_A": {"S": [2.3, 2.31], "Ta": [2.69, 2.71, 3.19]}}, {"hop": "climbed", "top_eV": 2.83, "images_height_A": [2.08, 1.71, 0.79, 0.51, 0.1, -0.51, -1.15, -2.06, -2.08], "images_eV": [0.0, 0.65, 2.59, 2.85, 2.72, 2.84, 2.19, 0.12, 0.0], "images_cell_moment_muB": [0.7, 1.3, 0.0, 0.0, 0.0, 0.1, 1.5, 0.8, 0.7], "its_dips_relaxed": [{"minimum_eV": 2.7, "height_A": 0.06, "nearest_neighbours_A": {"S": [2.51, 2.51, 2.55, 2.56], "Ta": [2.52, 2.53, 2.69, 3.25]}}]}, {"minimum_eV": 0.0, "height_A": -2.08, "nearest_neighbours_A": {"S": [2.3, 2.31], "Ta": [2.69, 2.71, 3.19]}}], "crosses_this_far_from_the_axis_A": 1.4, "higher_paths_tops_eV": [2.87]}, "structures": {"about": "Cartesian positions in Å, from rev-vdW-DF2, of the guest and of 24 of the sheet's atoms about its way.", "cell": [[13.302, 0.0, 0.0], [-6.651, 11.52, 0.0], [0.0, 0.0, 17.0]], "empty": ["Ta -1.70 0.98 0.00", "Ta -3.27 3.82 0.00", "S -1.63 2.81 1.59", "S -1.63 2.81 -1.59", "Ta 1.66 -4.81 0.00", "Ta 0.00 -1.87 0.00", "S 1.60 -2.83 1.56", "S 1.60 -2.83 -1.56", "Ta 1.62 0.94 0.00", "S 3.25 0.03 1.56", "S 3.25 0.03 -1.56", "Ta -0.02 3.83 0.00", "S 1.65 2.81 1.55", "S 1.65 2.81 -1.55", "Ta 3.28 -1.90 0.00", "S -4.97 -2.89 1.58", "S -4.97 -2.89 -1.58", "Ta -4.94 0.92 0.00", "S -3.25 0.01 1.59", "S -3.25 0.01 -1.59", "Ta -1.70 -4.82 0.00", "Ta -3.33 -1.90 0.00", "S -1.61 -2.83 1.55", "S -1.61 -2.83 -1.55"], "landing_from_above": ["Ti -1.20 -0.67 2.09", "Ta -1.55 0.91 -0.06", "Ta -3.29 3.81 0.01", "S -1.59 2.78 1.57", "S -1.65 2.84 -1.58", "Ta 1.67 -4.77 0.01", "Ta 0.02 -1.79 -0.05", "S 1.61 -2.77 1.57", "S 1.63 -2.85 -1.58", "Ta 1.57 0.90 -0.05", "S 3.24 0.03 1.52", "S 3.27 0.02 -1.58", "Ta 0.01 3.79 -0.01", "S 1.64 2.78 1.53", "S 1.65 2.81 -1.58", "Ta 3.29 -1.90 -0.01", "S -4.98 -2.87 1.59", "S -4.97 -2.87 -1.54", "Ta -5.04 0.97 -0.01", "S -3.32 0.08 1.61", "S -3.26 0.00 -1.53", "Ta -1.69 -4.83 -0.01", "Ta -3.30 -1.92 0.05", "S -1.58 -2.90 1.62", "S -1.63 -2.82 -1.53"], "top_of_the_path": ["Ti -1.06 -0.59 0.50", "Ta -1.99 1.62 0.05", "Ta -3.43 3.96 0.02", "S -1.65 3.13 1.78", "S -1.64 3.11 -1.69", "Ta 1.67 -4.94 -0.07", "Ta 0.28 -2.56 -0.30", "S 1.71 -2.90 1.54", "S 1.93 -2.98 -1.86", "Ta 1.59 0.95 -0.01", "S 3.19 -0.02 1.53", "S 3.21 0.01 -1.58", "Ta 0.04 3.97 0.02", "S 1.59 2.79 1.56", "S 1.59 2.82 -1.55", "Ta 3.42 -1.94 -0.06", "S -5.05 -2.92 1.63", "S -5.02 -2.89 -1.54", "Ta -4.95 0.97 0.07", "S -3.22 -0.03 1.66", "S -3.01 -0.07 -1.38", "Ta -1.66 -4.85 0.00", "Ta -3.45 -2.05 0.07", "S -1.58 -2.83 1.54", "S -1.71 -2.83 -1.61"]}, "run_times": ["relaxation with rev-vdW-DF2 in our DFT code (3 atoms): 9 s on 8 vCPUs (AMD EPYC).", "starting structures, relaxed by the learned potential PET-MAD-S 1.6 (46 atoms): 27 s on 4 vCPUs (AMD EPYC).", "rev-vdW-DF2 relaxations in our DFT code, with searches for lower electronic states, 25 runs (46 to 47 atoms): 79 to 556 s each on 16 vCPUs (AMD EPYC, Intel Xeon).", "a search for resting places and paths, by the learned potential PET-MAD-S 1.6 (47 atoms): 981 s on 8 vCPUs (AMD EPYC).", "rev-vdW-DF2 climbing elastic band in our DFT code, with a search for lower electronic states at its top, 4 runs (47 atoms): 509 to 2,189 s each on 16 vCPUs (AMD EPYC).", "single points in our DFT code, with searches for lower electronic states, by rev-vdW-DF2, r²SCAN+rVV10, RPBE, 4 runs (1 to 47 atoms): 110 to 1,505 s each on 16 vCPUs (AMD EPYC).", "single points in our DFT code, with searches for lower electronic states, by rev-vdW-DF2 (46 atoms): 111 s on 16 vCPUs (AMD EPYC).", "rev-vdW-DF2 single points of the free atom in our DFT code, from 2 starts of its spin, with searches for lower electronic states (1 atoms): 129 s on 8 vCPUs (Intel Xeon).", "r²SCAN+rVV10 single points of the free atom in our DFT code, from 2 starts of its spin, with searches for lower electronic states (1 atoms): 223 s on 8 vCPUs (Intel Xeon).", "RPBE single points of the free atom in our DFT code, from 2 starts of its spin, with searches for lower electronic states (1 atoms): 143 s on 8 vCPUs (Intel Xeon).", "rev-vdW-DF2 relaxation of the solid metal in our DFT code (2 atoms): 12 s on 8 vCPUs (AMD EPYC)."]}